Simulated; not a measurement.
{"formula": "CsSbClF3", "space_group": "I-42m", "property": "infrared spectrum", "method": {"name": "r²SCAN, from the harmonic vibrations at Γ and the Born charges", "program": "dft", "known_error": "In our tests of r²SCAN on 200 measured infrared and Raman lines of 41 crystals, half of the frequencies were within 1.6% and nine in ten within 7%, soft ones worst, but no intensity was compared with a measurement."}, "notes": ["By symmetry, the optical modes are 9A1 + 7B1, seen in Raman spectra alone; 10B2 + 18E, seen in both Raman and infrared spectra; and 7A2, seen in neither.", "Only a few kinds of bond are examined in naming a mode's motion, so it may also stretch others.", "The lines are at their harmonic, transverse frequencies. Stability away from Γ wasn't calculated. Intensities are areas, averaged over directions and for a mole of the formula as it's written. A relative one has the largest as 100, and is null where symmetry forbids the line. Brackets give the direction of the field that is absorbed. Only the main shares of the kinetic energy are given.", "The values leave out spin–orbit coupling.", "The remaining notes are on the crystal's structure and ground state.", "The gap of a halide in r²SCAN is typically 25 to 35% too narrow, by our tests.", "With spin–orbit coupling a gap in r²SCAN is usually too narrow, so it needn't be nearer the real one than the gap without."], "caution": "Some of these results are doubtful; see the notes after them.", "values": {"infrared_active_lines": 28, "strongest_line_cm-1": 459, "its_intensity_km_per_mol": 623, "total_intensity_km_per_mol": 1604, "highest_polar_longitudinal_frequency_cm-1": 573, "lines": [{"frequency_cm-1": 22, "symmetry": "A2", "relative_intensity": null, "raman_active": false, "kinetic_energy": "F 56%, Cl 31%"}, {"frequency_cm-1": 35, "symmetry": "E (⊥ c)", "relative_intensity": 1, "raman_active": true, "kinetic_energy": "Cs 57%, Sb 28%"}, {"frequency_cm-1": 39, "symmetry": "E (⊥ c)", "relative_intensity": 4, "raman_active": true, "kinetic_energy": "Cs 74%, F 16%"}, {"frequency_cm-1": 44, "symmetry": "E (⊥ c)", "relative_intensity": 7, "raman_active": true, "kinetic_energy": "Cs 73%, F 17%"}, {"frequency_cm-1": 45, "symmetry": "B1", "relative_intensity": null, "raman_active": true, "kinetic_energy": "Cs 56%, Sb 22%"}, {"frequency_cm-1": 48, "symmetry": "B2 (∥ c)", "relative_intensity": 0, "raman_active": true, "kinetic_energy": "Sb 47%, Cs 32%", "motion": "shifts SbF₃ groups"}, {"frequency_cm-1": 50, "symmetry": "A1", "relative_intensity": null, "raman_active": true, "kinetic_energy": "Cs 73%, Sb 17%"}, {"frequency_cm-1": 54, "symmetry": "A2", "relative_intensity": null, "raman_active": false, "kinetic_energy": "Sb 57%, F 37%", "motion": "shifts SbF₃ groups"}, {"frequency_cm-1": 59, "symmetry": "B2 (∥ c)", "relative_intensity": 0, "raman_active": true, "kinetic_energy": "Cs 56%, F 21%, Sb 16%"}, {"frequency_cm-1": 60, "symmetry": "E (⊥ c)", "relative_intensity": 3, "raman_active": true, "kinetic_energy": "Cs 59%, Sb 23%"}, {"frequency_cm-1": 67, "symmetry": "E (⊥ c)", "relative_intensity": 5, "raman_active": true, "kinetic_energy": "F 36%, Cl 27%, Sb 18%"}, {"frequency_cm-1": 71, "symmetry": "E (⊥ c)", "relative_intensity": 0, "raman_active": true, "kinetic_energy": "Cs 38%, Sb 32%, F 19%"}, {"frequency_cm-1": 73, "symmetry": "B2 (∥ c)", "relative_intensity": 2, "raman_active": true, "kinetic_energy": "Cs 46%, Sb 27%, F 20%"}, {"frequency_cm-1": 76, "symmetry": "A1", "relative_intensity": null, "raman_active": true, "kinetic_energy": "Sb 72%, F 24%", "motion": "shifts SbF₃ groups"}, {"frequency_cm-1": 78, "symmetry": "B1", "relative_intensity": null, "raman_active": true, "kinetic_energy": "Cl 38%, F 35%, Cs 23%"}, {"frequency_cm-1": 83, "symmetry": "E (⊥ c)", "relative_intensity": 0, "raman_active": true, "kinetic_energy": "Cl 34%, F 25%, Cs 21%"}, {"frequency_cm-1": 83, "symmetry": "B1", "relative_intensity": null, "raman_active": true, "kinetic_energy": "F 48%, Sb 27%, Cs 17%", "motion": "shifts SbF₃ groups"}, {"frequency_cm-1": 84, "symmetry": "A2", "relative_intensity": null, "raman_active": false, "kinetic_energy": "Cl 62%, F 38%"}, {"frequency_cm-1": 84, "symmetry": "B2 (∥ c)", "relative_intensity": 2, "raman_active": true, "kinetic_energy": "Cl 37%, F 30%, Cs 25%"}, {"frequency_cm-1": 87, "symmetry": "E (⊥ c)", "relative_intensity": 1, "raman_active": true, "kinetic_energy": "Cl 37%, F 32%, Sb 20%"}, {"frequency_cm-1": 87, "symmetry": "A1", "relative_intensity": null, "raman_active": true, "kinetic_energy": "Sb 40%, F 38%, Cs 22%", "motion": "shifts SbF₃ groups"}, {"frequency_cm-1": 102, "symmetry": "E (⊥ c)", "relative_intensity": 0, "raman_active": true, "kinetic_energy": "Cl 54%, F 37%"}, {"frequency_cm-1": 106, "symmetry": "A1", "relative_intensity": null, "raman_active": true, "kinetic_energy": "Cl 88%"}, {"frequency_cm-1": 114, "symmetry": "B1", "relative_intensity": null, "raman_active": true, "kinetic_energy": "F 56%, Cl 40%"}, {"frequency_cm-1": 123, "symmetry": "A2", "relative_intensity": null, "raman_active": false, "kinetic_energy": "Cl 60%, F 35%"}, {"frequency_cm-1": 127, "symmetry": "A2", "relative_intensity": null, "raman_active": false, "kinetic_energy": "F 56%, Cl 32%", "motion": "turns SbF₃ groups"}, {"frequency_cm-1": 130, "symmetry": "E (⊥ c)", "relative_intensity": 42, "raman_active": true, "kinetic_energy": "F 45%, Cl 35%, Sb 17%", "motion": "turns SbF₃ groups"}, {"frequency_cm-1": 133, "symmetry": "B2 (∥ c)", "relative_intensity": 0, "raman_active": true, "kinetic_energy": "Cl 58%, F 23%, Sb 17%"}, {"frequency_cm-1": 152, "symmetry": "E (⊥ c)", "relative_intensity": 19, "raman_active": true, "kinetic_energy": "Cl 60%, F 27%"}, {"frequency_cm-1": 162, "symmetry": "B2 (∥ c)", "relative_intensity": 7, "raman_active": true, "kinetic_energy": "Cl 69%, F 21%"}, {"frequency_cm-1": 165, "symmetry": "E (⊥ c)", "relative_intensity": 1, "raman_active": true, "kinetic_energy": "F 67%, Sb 26%", "motion": "turns SbF₃ groups"}, {"frequency_cm-1": 166, "symmetry": "A1", "relative_intensity": null, "raman_active": true, "kinetic_energy": "F 68%, Sb 27%", "motion": "turns SbF₃ groups"}, {"frequency_cm-1": 174, "symmetry": "B1", "relative_intensity": null, "raman_active": true, "kinetic_energy": "F 71%, Sb 27%", "motion": "turns SbF₃ groups"}, {"frequency_cm-1": 215, "symmetry": "E (⊥ c)", "relative_intensity": 5, "raman_active": true, "kinetic_energy": "F 95%", "motion": "bends SbF₃ groups"}, {"frequency_cm-1": 216, "symmetry": "B2 (∥ c)", "relative_intensity": 0, "raman_active": true, "kinetic_energy": "F 95%", "motion": "bends SbF₃ groups"}, {"frequency_cm-1": 232, "symmetry": "A1", "relative_intensity": null, "raman_active": true, "kinetic_energy": "F 92%", "motion": "bends SbF₃ groups"}, {"frequency_cm-1": 239, "symmetry": "E (⊥ c)", "relative_intensity": 2, "raman_active": true, "kinetic_energy": "F 91%", "motion": "bends SbF₃ groups"}, {"frequency_cm-1": 240, "symmetry": "A2", "relative_intensity": null, "raman_active": false, "kinetic_energy": "F 88%", "motion": "bends SbF₃ groups"}, {"frequency_cm-1": 248, "symmetry": "B1", "relative_intensity": null, "raman_active": true, "kinetic_energy": "F 95%", "motion": "bends SbF₃ groups"}, {"frequency_cm-1": 277, "symmetry": "B2 (∥ c)", "relative_intensity": 9, "raman_active": true, "kinetic_energy": "F 85%", "motion": "bends SbF₃ groups"}, {"frequency_cm-1": 283, "symmetry": "E (⊥ c)", "relative_intensity": 0, "raman_active": true, "kinetic_energy": "F 89%", "motion": "bends SbF₃ groups"}, {"frequency_cm-1": 289, "symmetry": "A1", "relative_intensity": null, "raman_active": true, "kinetic_energy": "F 92%", "motion": "bends SbF₃ groups"}, {"frequency_cm-1": 452, "symmetry": "A2", "relative_intensity": null, "raman_active": false, "kinetic_energy": "F 89%", "motion": "stretches Sb–F antisymmetrically"}, {"frequency_cm-1": 459, "symmetry": "E (⊥ c)", "relative_intensity": 100, "raman_active": true, "kinetic_energy": "F 89%", "motion": "stretches Sb–F antisymmetrically"}, {"frequency_cm-1": 473, "symmetry": "B1", "relative_intensity": null, "raman_active": true, "kinetic_energy": "F 87%", "motion": "stretches Sb–F antisymmetrically"}, {"frequency_cm-1": 481, "symmetry": "A1", "relative_intensity": null, "raman_active": true, "kinetic_energy": "F 87%", "motion": "stretches Sb–F"}, {"frequency_cm-1": 482, "symmetry": "E (⊥ c)", "relative_intensity": 15, "raman_active": true, "kinetic_energy": "F 87%", "motion": "stretches Sb–F"}, {"frequency_cm-1": 490, "symmetry": "B2 (∥ c)", "relative_intensity": 2, "raman_active": true, "kinetic_energy": "F 88%", "motion": "stretches Sb–F"}, {"frequency_cm-1": 549, "symmetry": "B2 (∥ c)", "relative_intensity": 26, "raman_active": true, "kinetic_energy": "F 86%", "motion": "stretches Sb–F"}, {"frequency_cm-1": 552, "symmetry": "A1", "relative_intensity": null, "raman_active": true, "kinetic_energy": "F 86%", "motion": "stretches Sb–F"}, {"frequency_cm-1": 560, "symmetry": "E (⊥ c)", "relative_intensity": 1, "raman_active": true, "kinetic_energy": "F 86%", "motion": "stretches Sb–F"}]}, "structure": {"cell": {"a": 9.898, "c": 11.705}, "sites": [["Cs", "4d", 0, 0.5, 0.25], ["Cs", "4e", 0, 0, 0.1964], ["Sb", "8i", 0.2105, 0.2105, 0.459], ["Cl", "8f", 0.2912, 0, 0], ["F", "8i", 0.2209, 0.2209, 0.8148], ["F", "16j", 0.0316, 0.2243, 0.3829]], "relaxed_in": "r²SCAN", "starting_structure": "a measured one from the Crystallography Open Database"}, "ground_state": {"method": "r²SCAN", "program": "dft", "energy_above_hull_meV_per_atom": 0, "magnetic_order": "none"}, "notes_on_the_results": {"notes": ["The Born charges, as means over directions and each element's atoms, are 1.31 for Cs, 3.79 for Sb, −1.44 for Cl and −1.22 for F. A line's dipole needn't follow from the mean Born charges, since their principal values run from 2.42 to 4.51 for Sb, from −2.78 to −0.77 for Cl and from −2.52 to −0.62 for F.", "The lowest vibration at Γ, at 22 cm⁻¹, is too near zero to tell whether the crystal would distort."]}, "run_times": {"this_property": ["r²SCAN DFPT Γ-point phonons, permittivity and Born charges with their ground state (24 atoms, 16 k-points, further k-points of its own for the field's response): 2.0 min on 16 vCPUs (Intel Xeon)."]}}